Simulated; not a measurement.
{"step": "ZnCl2* → ZnCl* + Cl*", "face": "Cu(111)", "about": "Part of a network of reactions for the thermal atomic layer deposition of Cu on itself. The slab was cut from the crystal at rev-vdW-DF2's lattice (a = 3.608 Å), and is 6.2 Å thick, with its lowest 50% of atoms held. In rev-vdW-DF2's tests of this slab with Cl, CO and an adatom, a finer k-mesh than the energies' moved an energy of adsorption by up to 0.02 eV (1.4%), a wider cell (where the site was the same) by 0.03 eV (2.2%), and more held layers by 0.04 eV (3.0%), where the percentages are of those energies' mean size.", "method": "Plane-wave PAW DFT in our DFT code. rev-vdW-DF2 made the structures and vibrations, from starts that learned potentials proposed, and r²SCAN+rVV10, optB88-vdW and RPBE are single points on those structures. optB88-vdW is close kin to rev-vdW-DF2, so their agreement shows little, and RPBE has no dispersion, so it binds large fragments too weakly. A star marks what is adsorbed. Each fragment is alone in its cell on a clean face, where a film that grows is crowded and rough. Energies are electronic, with no zero-point energy unless they say so. The slab is Cu64, with its lowest 32 atoms held, in a cell of 0.90 nm² by 22.5 Å, with a dipole correction. Its k-mesh is 2×2 shifted for structures and 4×4 shifted for energies, which are extrapolated from a Gaussian smearing of 0.2 eV. Each energy had a search for lower electronic states. rev-vdW-DF2's also tested for a magnet, and the other methods have spin only where it found one. Wavenumbers are with the slab held still, so by the reduced mass the stretch of a bond to one of its atoms is too low, by up to about half where that atom is much the lighter. Reactants and products are each at their lowest found, and apart, from runs that aren't among those timed here. Free molecules and solids were relaxed in rev-vdW-DF2 too, in cells and meshes of their own, and each method has one cutoff for them and the slab. Atoms count as bonded within 1.22 times the sum of their covalent radii plus 0.1 Å, and hollows of different stacking aren't told apart.", "search": "The learned potential PET-MAD began 18 scans and 40 guesses with the bonds half made, and refined the lowest, which it also tried at 24 other places. Another learned potential climbed from 32 copies of the lowest tops. DFT tried 2 of the lowest paths, and a lower one may exist. Moves between sites and conformers are taken to be faster than the step. One calculator jumped between all these structures, which is the likely cause of any warning on its trajectory's energy.", "known_errors": ["Against 15 barriers of small molecules on Ru, Rh, Ir and NiAl, derived from measurements (three are those of functionals that match molecular beams, one of them RPBE), the mean absolute error was 0.41 eV (46% of the mean size) in rev-vdW-DF2, 0.50 (55%) in r²SCAN+rVV10, 0.35 (39%) in optB88-vdW and 0.16 (18%) in RPBE. On average rev-vdW-DF2 put the 7 from the gas 0.56 eV (77%) too low, the 5 splittings on the surface 0.29 eV (31%) too low and the 3 recombinations 0.28 eV (22%) too high. In rev-vdW-DF2, 29 differences between them of over 0.2 eV (0.87 on average) were 58% off, and 86% had the right sign. So rev-vdW-DF2 missed our pass mark (0.2 eV and 25%, with differences under 50% off and 85% right in sign). RPBE met it. Trends between faces are barely tested. No measured case had a halogen, a precursor or a large ligand, or was on Mo or a silicide.", "In all 26 whole reactions that were checked against tabulated enthalpies (of metal halides, carbonyls and RuO₄), all four methods put the way from the gaseous precursor to the film too far uphill, by a mean 1.6 to 1.9 eV a molecule (47% to 57% of the mean size). Their spread doesn't show this error, and how it's shared among the steps is unknown.", "A random 162 steps were searched again on PET-MAD alone, about three times as hard and from another seed. In rev-vdW-DF2 its top was over 0.1 eV lower (about 14% of a typical barrier) in 24, and that much higher in 11. Only 10 of the lower ones were converged saddles that lead to the products, and those were at most 0.5 eV lower.", "As a test of the program alone, VASP made r²SCAN+rVV10 single points on the same structures for 1099 steps of smaller fragments without spin. Its barriers differed from our DFT code's by a mean 0.004 eV (0.6% of their mean size), and by at most 0.03."], "outcome": "The top is a saddle that was converged on DFT's forces, with a negative curvature along its mode. DFT relaxations from its two sides gave the structures before and after it. Those could stop at 0.05 eV/Å, so either may be a shelf and no true minimum. The saddle's mode hardly changes the reacting Zn–Cl distance, so it's mainly another motion, such as a turn, a slide or an approach to the slab.", "top_above_the_reactants_eV": {"rev-vdW-DF2": 0.04, "r²SCAN+rVV10": 0.06, "optB88-vdW": 0.05, "RPBE": -0.15, "range": "0.21 eV, of values near zero (0.02 eV without RPBE)"}, "top_above_the_free_molecule_eV": {"rev-vdW-DF2": -1.23, "r²SCAN+rVV10": -1.62, "optB88-vdW": -1.29, "RPBE": -0.4, "range": "1.22 eV, 107% of their mean size (0.39 eV without RPBE)", "signs": "agree"}, "reaction_energy_eV": {"rev-vdW-DF2": -0.3, "r²SCAN+rVV10": -0.33, "optB88-vdW": -0.26, "RPBE": -0.49, "range": "0.23 eV, 67% of their mean size (0.07 eV without RPBE)", "signs": "agree"}, "rates": {"about": "By transition-state theory, at kT/h over the highest in free energy of the top and the two sides, with no tunnelling, diffusion or count of equivalent paths. Where two fragments meet, a constant is per site, and is to be multiplied by both coverages. The adsorbate's atoms vibrate harmonically on a rigid slab, with imaginary modes and those under 50 cm⁻¹ raised to that, which understates the entropy of what is loosely bound.", "°C": [200, 300, 400], "forward": {"rev-vdW-DF2_zero_point_change_to_the_top_eV": 0.0, "rev-vdW-DF2_prefactor_over_the_top_at_300_°C_per_s": "2.9e+12", "log10_rate_constant_per_s": {"rev-vdW-DF2": [12.1, 12.1, 12.2], "r²SCAN+rVV10": [11.8, 11.9, 12.0], "optB88-vdW": [12.0, 12.1, 12.1], "RPBE": [13.0, 13.1, 13.1], "range": [1.2, 1.2, 1.1], "range_without_RPBE": [0.3, 0.2, 0.2]}}, "backward": {"rev-vdW-DF2_zero_point_change_to_the_top_eV": -0.01, "rev-vdW-DF2_prefactor_over_the_top_at_300_°C_per_s": "2.5e+12", "log10_rate_constant_per_s": {"rev-vdW-DF2": [8.8, 9.5, 9.9], "r²SCAN+rVV10": [8.2, 9.0, 9.5], "optB88-vdW": [9.2, 9.8, 10.2], "RPBE": [7.8, 8.8, 9.5], "range": [1.4, 1.0, 0.7], "range_without_RPBE": [1.0, 0.8, 0.7]}}, "from_the_gas": {"about": "Of an ideal gas that is trapped at every collision, and then either leaves or takes this step, on 15 sites a nm².", "collisions_per_site_and_s_at_10_Pa": [6900.0, 6300.0, 5800.0], "log10_chance_per_collision": {"rev-vdW-DF2": [0.0, 0.0, 0.0], "r²SCAN+rVV10": [0.0, 0.0, 0.0], "optB88-vdW": [0.0, 0.0, 0.0], "RPBE": [-0.4, -0.5, -0.6], "range": [0.4, 0.5, 0.6], "range_without_RPBE": [0.0, 0.0, 0.0]}}}, "in_rev-vdW-DF2": {"apart": {"ZnCl2*": "Zn to 3 Cu; Cl to 1 Cu (×2)", "ZnCl*": "Zn to 3 Cu", "Cl*": "Cl to 3 Cu"}, "along_the_path": {"before": {"eV_against_the_top_on_the_structures_mesh": 0.0, "parting_Zn1–Cl2_Å": 2.35, "bonded": "Zn to 3 Cu; Cl to 1 Cu"}, "top": {"eV_against_the_top_on_the_structures_mesh": 0.0, "parting_Zn1–Cl2_Å": 2.42, "bonded": "Zn to 3 Cu; Cl to 1 Cu"}, "after": {"eV_against_the_top_on_the_structures_mesh": -0.28, "parting_Zn1–Cl2_Å": 4.0, "bonded": "Zn to 3 Cu; Cl to 3 Cu"}}, "at_the_top": {"bonds_to_the_slab_Å": {"Zn1–Cu(s)": [2.5, 2.53, 2.55], "Cl2–Cu(s)": [2.34]}, "own_bonds_Å": {"Zn1–Cl2": 2.42, "Zn1–Cl3": 2.14}, "bader_charge_e": -0.36, "bader_charges_e": {"Zn1": 0.7, "Cl2": -0.51, "Cl3": -0.55}, "work_function_eV": {"clean": 5.02, "with_it": 6.05}, "d_band_centre_of_the_bonded_atoms_when_clean_eV": -2.44, "largest_move_of_a_slab_atom_Å": 0.09, "wavenumbers_cm-1": "21i 25 35 47 57 124 158 206 381", "structure_Å": "Zn1 0.00 0.00 2.03; Cl2 -1.84 -1.54 2.30; Cl3 0.96 0.82 3.75; Cu(s) 0.00 -1.48 -0.03; Cu(s) -1.30 0.77 -0.03; Cu(s) 1.25 0.74 -0.01; Cu(s) -2.59 -1.48 0.09"}}, "notes": ["No barrier was sought between the gas and its adsorbed state.", "In RPBE the top lies below the reactants or the products, so the barrier is only the rise to the higher of those."], "run_times": ["a search for a fragment's poses with the learned potential PET-MAD (67 atoms): 402 s on 16 vCPUs (Intel Xeon).", "a search for a step's saddles with the learned potential PET-MAD (67 atoms): 486 s on 16 vCPUs (AMD EPYC).", "rev-vdW-DF2 search for a saddle and its ends in our DFT code, with the learned potential PET-MAD choosing the steps (67 atoms): 520 s on 16 vCPUs (AMD EPYC).", "rev-vdW-DF2 relaxation of a slab in our DFT code (64 atoms): 33 s on 16 vCPUs (AMD EPYC).", "rev-vdW-DF2 single point on a slab in our DFT code, with a search for lower electronic states, 3 runs (64 to 67 atoms): 61 to 497 s each on 16 vCPUs (AMD EPYC, Intel Xeon).", "r²SCAN+rVV10 single point on a slab in our DFT code, with a search for lower electronic states, 2 runs (64 to 67 atoms): 156 to 404 s each on 16 vCPUs (AMD EPYC).", "optB88-vdW single point on a slab in our DFT code, with a search for lower electronic states, 2 runs (64 to 67 atoms): 51 to 89 s each on 16 vCPUs (AMD EPYC, Intel Xeon).", "RPBE single point on a slab in our DFT code, with a search for lower electronic states, 2 runs (64 to 67 atoms): 42 to 47 s each on 16 vCPUs (AMD EPYC).", "searches for saddles and their ends with a learned potential, and not DFT (67 atoms): 15 s on one shared H100.", "rev-vdW-DF2 force constants of an adsorbate by finite differences in our DFT code (67 atoms): 384 s on 16 vCPUs (Intel Xeon)."]}